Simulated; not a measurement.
{"about": "The threshold displacement energy is the least kinetic energy that one atom of a crystal has to be given for a defect to be left behind. It decides which ions and electrons damage the crystal in plasma etching, ion implantation and electron microscopy, and it depends strongly on the direction of the kick.", "case": "O, bonded to 4 Hf, in HfO2 (monoclinic baddeleyite structure), kicked in one direction (about 3° off the line of one of its bonds, away from that neighbour, 43° from pointing at a bonded neighbour)", "series": ["Displacing O, bonded to 4 Hf, in HfO2 (monoclinic baddeleyite structure), as the kick's direction (indexed in axes of about 5.1, 5.2 and 5.3 Å, with β = 99°) changes", "Displacing an atom X, bonded to 4 A, in crystals AX2 of the monoclinic baddeleyite structure, with the kick's direction fixed (about 3° off the line of one of its bonds, away from that neighbour, 43° from pointing at a bonded neighbour), as the crystal changes"], "method": "Born–Oppenheimer molecular dynamics in r²SCAN, in VASP (plane waves to 400 eV, the PAW files Hf_pv, O_GW_new, the Γ point alone, no spin, and Gaussian smearing of 0.1 eV), in a cell of 192 atoms at the lattice constants of r²SCAN. One atom of the relaxed crystal is given the kick, and our own velocity Verlet integrator moves the atoms on VASP's forces. Friction on the half of the atoms that lie farthest from the kick stands in for the rest of the crystal. A trajectory ends once every atom is back on a site of its own element, though not necessarily its first one, or once the damage has stopped changing. What is left is then relaxed, and counts as damage if an atom is still out of place and the cell lies over 0.5 eV above the perfect one. The kick is raised in strides of 20%, or more while no atom gets far, and the first stride that leaves damage is halved. Where an atom first went over 1.8 bonds and came back, at under two thirds of the threshold, the kicks 9.5% on either side are tried too.", "limits": "The nuclei are classical and start at rest, with no thermal or zero-point motion, which would blur the threshold. The electrons stay in their lowest state without spin, so excited states and doping play no part. The cell as a whole is neutral, though a vacancy and an interstitial in it can take opposite charges. Damage counts as lasting if it's still there at the end, however small the barrier to its healing, so much of it may not survive at room temperature. A stronger kick doesn't always leave more damage, and a narrow window of damage can be missed between the kicks that were tried, or below them.", "tests_of_the_method": "The cell's size, the friction and the rules for ending a trajectory were tested without DFT, on 180 thresholds in eight classical models of Si, diamond, SiC, GaN, CdTe, quartz and MgO, against longer runs in cells of about 4,000 atoms with no friction, and with the damage relaxed in both. Of the thresholds for any damage, 60% were the same and 86% within 20%, but 8% differed by over a factor of 1.5, and those for a vacancy and an interstitial did about as well. In the same models a search in steps of 9.5% found a lower window of damage in a tenth of the cases, a median 30% lower. The PAW files' errors at short range are from two free atoms' energy in r²SCAN, in VASP at 400 eV, less that with all electrons, in PySCF. Of 24 relaxed vacancy–interstitial pairs that were drawn at random (in Al2O3, AlN, GaAs, Ge, MgO, Si3N4, SiC, SiGe, SiO2), and run for 0.5 ps at about 250 K, 24 lasted. ", "lab_check": "In oxides this method missed its check against measurements. It sets r²SCAN's least threshold for a vacancy and an interstitial, over 10 to 16 directions, against one study's least threshold for each atom, as measured by irradiation with electrons: Al in Al2O3, 16.4 against 18 eV (−9%, Radiation Effects 74, 181 (1983)); O in Al2O3, 21.6 against 76 eV (−72%, Radiation Effects 74, 181 (1983)); O in MgO, 19.7 against 49 eV (−60%, J. Chem. Phys. 90, 807 (1989)). Other measurements for O in Al2O3 run from 40 to 90 eV. The median error is 60%, against a pass mark of 25%. Of the 3 pairs whose measured values differ by a factor of 1.5 or more, 3 are in the right order, against a mark of 80%, and the error in their log ratios is 81% of those ratios' size, against a mark of 50%. That is 3 of the 6 atoms that were planned, and the rest were left out for their cost and their little use in chips. Our damage may be among any element and has to last only a picosecond or less, whereas a measurement is put down to one element, and sees only defects that last far longer. The cause of the miss isn't known. These lowest pairs were each run for 0.5 ps at about 280 K and at 890 K. That of O in Al2O3 healed in one of its two runs, but the next lowest, at 23.7 eV, lasted, as did the other two.", "crystal_in_r²SCAN": {"name": "HfO2 (monoclinic baddeleyite structure)", "axes_in_which_directions_are_indexed_Å": {"a": [5.091, 0.0, -0.01], "b": [0.0, 5.159, 0.0], "c": [-0.857, 0.0, 5.198]}, "volume_per_atom_Å³": 11.37, "masses_Da": {"Hf": 178.49, "O": 16.0}, "shortest_distance_between_the_supercell's_images_Å": 13.4, "the_struck_atom's_bonds_Å": {"Hf": [2.13, 2.15, 2.23, 2.24]}, "the_struck_atom's_Bader_charge": -1.35, "mean_Bader_charges": {"Hf": 2.63, "O": -1.32}}, "direction": {"name": "about 3° off the line of one of its bonds, away from that neighbour, 43° from pointing at a bonded neighbour", "unit_vector": [-0.248, 0.686, -0.684], "atoms_near_its_line": [{"element": "Hf", "ahead_Å": 0.49, "aside_Å": 2.1}, {"element": "O", "ahead_Å": 1.52, "aside_Å": 2.01}, {"element": "Hf", "ahead_Å": 1.61, "aside_Å": 1.54}, {"element": "O", "ahead_Å": 1.73, "aside_Å": 1.99}, {"element": "O", "ahead_Å": 2.1, "aside_Å": 1.72}, {"element": "O", "ahead_Å": 3.71, "aside_Å": 0.9}, {"element": "O", "ahead_Å": 4.09, "aside_Å": 2.07}, {"element": "Hf", "ahead_Å": 4.22, "aside_Å": 1.76}]}, "threshold_displacement_energy_in_r²SCAN": {"for_any_lasting_damage": {"eV": 34.2, "between_eV": [32.6, 35.7]}, "for_a_vacancy_and_an_interstitial": {"eV": 34.2, "between_eV": [32.6, 35.7]}, "about": "Each is the middle of the two kicks that it lies between. The second needs an empty site: one that is left over when as many sites as possible are each given an atom of their own, within 0.8 of their shortest bond, or 0.65 for an atom of another element that has a nearer site. The second is usually sought up to three times the first, or 153 eV. The first also counts switched bonds and swapped atoms, if they cost over 0.5 eV. Either counts damage among any of the crystal's elements, and not only the struck one."}, "kicks_tried_in_r²SCAN": [{"kick_eV": 11.9, "outcome": "no damage: the crystal healed", "farthest_move_of_the_struck_atom_Å": 1.8, "most_kinetic_energy_of_another_atom_eV": 2.3, "fs": 91, "steps": 40, "drift_in_energy_as_percent_of_the_kick": 1.7}, {"kick_eV": 14.3, "outcome": "no damage: the crystal healed", "farthest_move_of_the_struck_atom_Å": 2.14, "most_kinetic_energy_of_another_atom_eV": 2.6, "fs": 99, "steps": 46, "drift_in_energy_as_percent_of_the_kick": 1.2}, {"kick_eV": 17.2, "outcome": "no damage: the crystal healed, after 2 O atoms had changed places", "farthest_move_of_the_struck_atom_Å": 2.79, "most_kinetic_energy_of_another_atom_eV": 2.5, "fs": 390, "steps": 126, "drift_in_energy_as_percent_of_the_kick": 3.3}, {"kick_eV": 20.6, "outcome": "no damage: the crystal healed, after 2 O atoms had changed places", "farthest_move_of_the_struck_atom_Å": 3.74, "most_kinetic_energy_of_another_atom_eV": 1.8, "fs": 324, "steps": 111, "drift_in_energy_as_percent_of_the_kick": 1.6}, {"kick_eV": 24.8, "outcome": "no damage: the crystal healed, after 2 O atoms had changed places", "farthest_move_of_the_struck_atom_Å": 4.97, "most_kinetic_energy_of_another_atom_eV": 2.1, "fs": 368, "steps": 137, "drift_in_energy_as_percent_of_the_kick": 0.4}, {"kick_eV": 29.7, "outcome": "no damage: the crystal healed, after 2 O atoms had changed places", "farthest_move_of_the_struck_atom_Å": 5.2, "most_kinetic_energy_of_another_atom_eV": 2.2, "fs": 369, "steps": 154, "drift_in_energy_as_percent_of_the_kick": 1.1}, {"kick_eV": 32.6, "outcome": "no damage: the crystal healed, after 2 O atoms had changed places", "farthest_move_of_the_struck_atom_Å": 5.24, "most_kinetic_energy_of_another_atom_eV": 3.2, "fs": 353, "steps": 153, "drift_in_energy_as_percent_of_the_kick": -0.6}, {"kick_eV": 35.7, "outcome": "damage (empty sites: 1 O; atoms between sites or sharing one: 1 O)", "farthest_move_of_the_struck_atom_Å": 5.45, "most_kinetic_energy_of_another_atom_eV": 3.6, "stored_energy_eV": 5.39, "fs": 1107, "steps": 365, "drift_in_energy_as_percent_of_the_kick": 2.5}], "course_of_the_weakest_damaging_kick_in_r²SCAN": {"kick_eV": 35.7, "columns": ["fs", "the struck atom's distance from its site, Å", "its kinetic energy, eV", "the cell's potential energy, eV"], "rows": [[2.71, 0.56, 33.47, 2.24], [3.81, 0.77, 31.49, 4.21], [5.49, 1.09, 27.8, 7.78], [8.5, 1.61, 23.55, 11.22], [12.46, 2.25, 22.46, 10.7], [18.64, 3.23, 20.46, 12.88], [27.46, 4.52, 16.57, 16.09], [42.23, 5.15, 5.62, 19.68], [62.63, 4.77, 3.58, 20.01], [93.58, 4.99, 0.4, 25.44], [140.97, 4.58, 0.28, 23.99], [208.14, 5.32, 0.41, 20.59], [312.52, 4.95, 0.57, 17.13], [469.54, 4.46, 0.02, 13.7], [702.04, 4.52, 0.05, 10.47], [1054.53, 4.51, 0.03, 7.77]], "highest_potential_energy": {"eV": 26.0, "as_percent_of_the_kick": 73, "fs": 34.0, "the_struck_atom's_distance_from_its_site_Å": 5.27}, "most_kinetic_energy_of_another_atom": {"element": "Hf", "eV": 3.64, "fs": 43.5}, "closest_approaches_Å": {"Hf–Hf": 2.83, "Hf–O": 1.41, "O–O": 1.17}, "error_of_the_PAW_files_for_two_free_atoms_that_close_as_percent_of_the_kick": {"Hf–O": 1.1, "O–O": 0.6}}, "what_it_leaves_in_r²SCAN": {"kick_eV": 35.7, "the_struck_atom_ends": "between sites, 4.5 Å from its start", "empty_sites": [{"element": "O", "from_the_struck_atom's_site_Å": 0.0}], "atoms_out_of_place": 1, "those_atoms": [{"atom": "the struck O (number 4)", "moved_Å": 4.5, "nearest_site": "O", "from_that_site_Å": 1.51, "from_the_nearest_empty_site_or_its_periodic_image_Å": 4.5, "neighbours_Å": [["Hf", 2.07], ["Hf", 2.12], ["Hf", 2.12]]}], "atoms_that_took_a_like_atom's_site": 0, "stored_energy_eV": 5.39, "stored_as_percent_of_the_kick": 15}, "energies_by_method": {"about": "Single points in VASP, without spin, on the r²SCAN structures from the kick of 35.7 eV, each less the perfect cell's energy in the same method. They show how far the methods agree on the energies behind the threshold, and aren't thresholds themselves.", "potential_energy_of_its_highest_frame": {"r²SCAN": {"eV": 26.0}, "PBEsol": {"eV": 24.92, "percent_over_r²SCAN": -4.1}, "RPBE": {"eV": 25.78, "percent_over_r²SCAN": -0.9}, "HSE06": {"eV": 25.8, "percent_over_r²SCAN": -0.8}, "with_other_settings": {"r²SCAN on four k-points": {"eV": 26.01, "percent_over_r²SCAN": 0.0}, "r²SCAN at 900 eV, with the PAW files Hf_sv_GW, O_h_GW": {"eV": 26.56, "percent_over_r²SCAN": 2.2}}, "the_methods_agree_on_its_sign": true}, "energy_stored_in_the_relaxed_damage": {"r²SCAN": {"eV": 5.39}, "PBEsol": {"eV": 5.21, "percent_over_r²SCAN": -3.3}, "RPBE": {"eV": 5.24, "percent_over_r²SCAN": -2.9}, "HSE06": {"eV": 5.58, "percent_over_r²SCAN": 3.5}, "with_other_settings": {"r²SCAN on four k-points": {"eV": 5.39, "percent_over_r²SCAN": 0.0}, "r²SCAN at 900 eV, with the PAW files Hf_sv_GW, O_h_GW": {"eV": 5.59, "percent_over_r²SCAN": 3.7}}, "the_methods_agree_on_its_sign": true}, "spin": "In r²SCAN, a start from parallel moments on the atoms around the damage finds no lower state with spin."}, "projectiles_from_r²SCAN's_threshold_for_any_damage": {"about": "The least energy with which each could hand a free atom of this element 34.2 eV, in one head-on collision. These aren't a real ion's thresholds: it loses energy on its way in and pushes on several atoms at once, but in a compound can hand on more by way of another element's atom.", "ions_eV": {"H": 153.0, "He": 53.4, "B": 35.5, "F": 34.5, "Ar": 41.9, "As": 59.0, "Xe": 88.3}, "electron_keV": 207.0}, "structures": {"about": "Lengths are in Å, positions are Cartesian, and atoms are counted from 0.", "primitive_cell": {"symbols": ["Hf", "Hf", "Hf", "Hf", "O", "O", "O", "O", "O", "O", "O", "O"], "cell": [[5.0915, 0.0, -0.0104], [0.0, 5.1587, 0.0], [-0.8572, 0.0, 5.1976]], "positions": [[0.4599, 0.216, 4.1151], [3.7744, 4.9427, 1.0721], [3.3457, 2.7954, 3.6709], [0.8885, 2.3634, 1.5163], [0.2476, 3.8289, 0.1092], [3.9866, 1.3299, 5.078], [4.4152, 1.2495, 2.4792], [-0.181, 3.9092, 2.708], [2.0543, 0.856, 0.8077], [2.1799, 4.3027, 4.3795], [2.6085, 3.4354, 1.7807], [1.6257, 1.7234, 3.4065]]}, "struck_atom_of_the_primitive_cell": 4, "supercell_in_primitive_vectors": [[2, 0, 2], [1, -1, -2], [2, 2, 0]], "struck_atom_of_the_supercell": {"number": 4, "starts_at": [0.249, 3.829, 0.11]}, "supercell_after_the_kick_of_35.7_eV": {"symbols": ["Hf", "Hf", "Hf", "Hf", "O", "O", "O", "O", "O", "O", "O", "O", "Hf", "Hf", "Hf", "Hf", "O", "O", "O", "O", "O", "O", "O", "O", "Hf", "Hf", "Hf", "Hf", "O", "O", "O", "O", "O", "O", "O", "O", "Hf", "Hf", "Hf", "Hf", "O", "O", "O", "O", "O", "O", "O", "O", "Hf", "Hf", "Hf", "Hf", "O", "O", "O", "O", "O", "O", "O", "O", "Hf", "Hf", "Hf", "Hf", "O", "O", "O", "O", "O", "O", "O", "O", "Hf", "Hf", "Hf", "Hf", "O", "O", "O", "O", "O", "O", "O", "O", "Hf", "Hf", "Hf", "Hf", "O", "O", "O", "O", "O", "O", "O", "O", "Hf", "Hf", "Hf", "Hf", "O", "O", "O", "O", "O", "O", "O", "O", "Hf", "Hf", "Hf", "Hf", "O", "O", "O", "O", "O", "O", "O", "O", "Hf", "Hf", "Hf", "Hf", "O", "O", "O", "O", "O", "O", "O", "O", "Hf", "Hf", "Hf", "Hf", "O", "O", "O", "O", "O", "O", "O", "O", "Hf", "Hf", "Hf", "Hf", "O", "O", "O", "O", "O", "O", "O", "O", "Hf", "Hf", "Hf", "Hf", "O", "O", "O", "O", "O", "O", "O", "O", "Hf", "Hf", "Hf", "Hf", "O", "O", "O", "O", "O", "O", "O", "O", "Hf", "Hf", "Hf", "Hf", "O", "O", "O", "O", "O", "O", "O", "O"], "cell": [[8.4685, 0.0, 10.3744], [6.806, -5.1587, -10.4056], [10.183, 10.3175, -0.0208]], "positions": [[0.41, 0.14, 4.17], [3.77, 4.93, 1.05], [3.39, 2.8, 3.68], [0.97, 2.24, 1.68], [-2.53, 5.49, -3.01], [3.98, 1.32, 5.06], [4.43, 1.26, 2.47], [-0.14, 3.89, 2.56], [2.07, 0.79, 0.85], [2.18, 4.27, 4.36], [2.58, 3.42, 1.77], [1.66, 1.65, 3.46], [6.43, 0.22, -1.1], [9.76, 4.92, -4.12], [9.33, 2.78, -1.54], [6.85, 2.36, -3.7], [6.2, 3.82, -5.1], [9.95, 1.33, -0.13], [10.32, 1.24, -2.71], [5.76, 3.9, -2.52], [8.02, 0.84, -4.41], [8.12, 4.27, -0.84], [8.57, 3.42, -3.45], [7.58, 1.72, -1.81], [5.57, 0.2, 4.1], [8.85, 4.96, 1.05], [8.4, 2.85, 3.74], [6.0, 2.37, 1.5], [5.34, 3.83, 0.08], [9.07, 1.35, 5.09], [9.48, 1.27, 2.49], [4.89, 3.92, 2.66], [7.18, 0.88, 0.8], [7.18, 4.33, 4.43], [7.67, 3.51, 1.82], [6.7, 1.76, 3.43], [4.67, 0.22, 9.29], [7.68, 5.13, 6.31], [7.51, 2.69, 8.72], [5.1, 2.35, 6.65], [4.5, 3.83, 5.27], [8.33, 1.62, 10.32], [8.65, 1.21, 7.69], [4.02, 3.84, 7.88], [6.24, 0.77, 6.02], [6.68, 4.26, 9.7], [6.94, 3.24, 6.83], [5.78, 1.75, 8.57], [5.54, 5.46, 4.01], [8.82, 10.09, 1.09], [8.34, 7.88, 3.69], [5.97, 7.51, 1.41], [5.35, 9.01, 0.06], [9.13, 6.51, 5.07], [9.5, 6.38, 2.46], [4.92, 9.05, 2.69], [7.19, 6.08, 0.65], [7.23, 9.4, 4.41], [7.65, 8.65, 1.76], [6.81, 6.71, 3.06], [11.65, 0.21, -1.23], [14.79, 4.93, -4.09], [14.35, 2.83, -1.45], [12.04, 2.25, -3.62], [11.29, 3.79, -5.1], [15.03, 1.23, -0.1], [15.46, 1.31, -2.73], [10.86, 3.93, -2.5], [13.38, 1.48, -4.98], [13.31, 4.47, -0.84], [13.64, 3.46, -3.3], [12.5, 2.05, -1.41], [10.63, 0.25, 4.09], [13.94, 4.97, 1.08], [13.52, 2.8, 3.66], [11.03, 2.39, 1.49], [10.42, 3.87, 0.11], [14.18, 1.32, 5.06], [14.59, 1.26, 2.5], [9.99, 3.89, 2.73], [12.13, 0.76, 0.87], [12.34, 4.28, 4.38], [12.8, 3.4, 1.73], [11.81, 1.72, 3.38], [9.82, 0.23, 9.32], [13.1, 4.94, 6.24], [12.68, 2.79, 8.84], [10.18, 2.42, 6.72], [9.5, 3.88, 5.38], [13.32, 1.33, 10.26], [13.73, 1.26, 7.65], [9.13, 3.88, 8.15], [11.38, 0.91, 5.98], [11.47, 4.28, 9.57], [11.9, 3.47, 6.98], [10.97, 1.72, 8.59], [11.51, 5.39, -1.1], [14.8, 10.12, -4.16], [14.4, 7.96, -1.55], [11.93, 7.53, -3.7], [11.3, 9.0, -5.11], [15.05, 6.51, -0.12], [15.44, 6.42, -2.73], [10.88, 9.07, -2.49], [13.07, 5.99, -4.38], [13.25, 9.49, -0.85], [13.66, 8.6, -3.45], [12.65, 6.94, -1.79], [10.62, 5.37, 4.13], [14.0, 10.08, 1.06], [13.52, 7.94, 3.64], [11.05, 7.53, 1.52], [10.42, 9.07, 0.13], [14.17, 6.48, 5.04], [14.61, 6.42, 2.46], [9.94, 9.0, 2.74], [12.2, 6.0, 0.83], [12.33, 9.43, 4.36], [12.8, 8.58, 1.75], [11.81, 6.87, 3.4], [9.85, 5.48, 9.24], [13.1, 10.09, 6.23], [12.71, 7.98, 8.82], [10.2, 7.54, 6.67], [9.55, 9.01, 5.33], [13.29, 6.48, 10.22], [13.76, 6.42, 7.64], [9.16, 9.09, 7.92], [11.41, 6.05, 6.0], [11.5, 9.45, 9.56], [11.94, 8.61, 6.96], [10.99, 6.9, 8.56], [15.75, 0.2, 4.09], [19.04, 4.93, 1.04], [18.63, 2.8, 3.66], [16.16, 2.35, 1.52], [15.52, 3.79, 0.11], [19.28, 1.27, 5.05], [19.66, 1.27, 2.41], [15.09, 3.91, 2.69], [17.29, 0.8, 0.78], [17.47, 4.3, 4.33], [17.89, 3.41, 1.75], [16.91, 1.71, 3.39], [16.59, 5.38, -1.11], [19.93, 10.09, -4.15], [19.47, 7.96, -1.56], [17.02, 7.52, -3.72], [16.39, 8.98, -5.17], [20.11, 6.48, -0.15], [20.51, 6.38, -2.77], [15.96, 9.08, -2.54], [18.17, 6.0, -4.41], [18.32, 9.46, -0.86], [18.73, 8.59, -3.47], [17.74, 6.88, -1.82], [15.75, 5.37, 4.09], [19.1, 10.12, 1.01], [18.64, 7.96, 3.63], [16.19, 7.53, 1.49], [15.55, 8.99, 0.07], [19.26, 6.49, 5.05], [19.69, 6.4, 2.45], [15.11, 9.07, 2.67], [17.34, 6.0, 0.8], [17.49, 9.49, 4.31], [17.92, 8.59, 1.72], [16.91, 6.9, 3.39], [14.9, 5.37, 9.23], [18.2, 10.09, 6.23], [17.77, 7.97, 8.83], [15.33, 7.51, 6.65], [14.66, 8.98, 5.25], [18.42, 6.54, 10.24], [18.84, 6.42, 7.65], [14.27, 9.07, 7.85], [16.47, 5.98, 5.98], [16.63, 9.53, 9.51], [17.06, 8.57, 6.91], [16.06, 6.91, 8.54], [20.81, 5.34, 4.1], [23.99, 10.18, 1.14], [23.68, 7.93, 3.63], [21.23, 7.52, 1.47], [20.67, 8.98, 0.03], [24.32, 6.48, 5.06], [24.78, 6.35, 2.49], [20.21, 9.08, 2.66], [22.44, 6.06, 0.74], [22.54, 9.47, 4.33], [22.95, 8.57, 1.78], [21.99, 6.85, 3.39]]}}, "run_times": ["r²SCAN relaxation of the crystal's own cell in VASP (12 atoms): 1,256 s on 16 vCPUs (AMD EPYC).", "r²SCAN relaxation in VASP (192 atoms): 913 s on 32 vCPUs (AMD EPYC).", "a leg of a r²SCAN trajectory in VASP, 19 runs (192 atoms): 664 to 7,404 s each on 32 vCPUs (AMD EPYC, Intel Xeon).", "r²SCAN relaxation after a trajectory, in VASP (192 atoms): 1,009 s on 32 vCPUs (AMD EPYC).", "single points in VASP (r²SCAN, PBEsol, RPBE), 3 runs (192 atoms): 373 to 399 s each on 32 vCPUs (AMD EPYC).", "single point in VASP (r²SCAN), 7 runs (192 atoms): 362 to 1,182 s each on 32 vCPUs (AMD EPYC).", "single points in VASP (r²SCAN, HSE06), 3 runs (192 atoms): 2,008 to 2,795 s each on 32 vCPUs (AMD EPYC).", "r²SCAN single point in VASP, with Bader's charges by critic2 (192 atoms): 284 s on 32 vCPUs (AMD EPYC)."]}